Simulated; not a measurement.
{"formula": "BaHo4Si5O17", "space_group": "P2_1/m", "property": "relaxed structure and formation energy", "method": {"name": "r²SCAN", "program": "our DFT code", "known_error": "On compounds of trivalent lanthanides with 4f in the core in our tests, it missed measured volumes by 1.5% and five formation enthalpies by 0.1 eV per atom on average. Its competing phases and elements may have used any of our builds. Put on one zero, their energies agreed within 0.13 meV per atom in nine of ten, but about one magnetic run in fifty ended in another state."}, "notes": ["A learned potential took the relaxation's first steps, and DFT finished it. No distortion of lower symmetry was looked for, except any that an order of spins or orbitals brings, so the crystal may be unstable against one.", "The hull is built from a list of measured and predicted phases of these elements, in the same method. Most of those were relaxed by a learned potential and then loosely by DFT, which in a few left the potential's cell as it was.", "A label such as Ho1 counts that element's sites, in the structure's order.", "The formation energy is relative to bcc Ba, hcp Ho (taken without spin, though weak 5d moments would lower that metal by about 20 meV per atom in r²SCAN with 4f frozen), diamond Si and O₂ molecules.", "Our list of phases has no other structure of this formula, so none was compared.", "Ho is calculated as trivalent, with its 4f electrons held in the core, so their moment and levels are left out. Its PAW file is pslibrary's, regenerated with an added f projector that was set by agreement with VASP.", "Holding 4f in the core leaves false steps in formation energy from one lanthanide to the next. In our tests against measurement, and relative to La₂O₃, the sesquioxides in plain r²SCAN are bound too weakly by 0.4 eV for each Pr, 0.25 for Nd and 0.1 for Sm, and too strongly by up to 0.1 for Tb to Er and 0.2 for Tm. Gd's and Lu's, with 4f in the valence, are 0.15 and 0.2 too weak on that scale. The steps are smaller in alloys. The energy above the hull mostly cancels these steps. A frozen 4f shell overstates the lanthanides' contraction. In our r²SCAN tests against measured cells, insulators' volumes were typically 2% too large with Pr or Nd and 1 to 2% too small with Dy to Tm, against 0.5% too large with Y, La or Lu.", "The gap in r²SCAN is usually too narrow, but the 4f levels that are left out, above all Pr's and Tb's, can really lie inside a wide gap, and make the real one narrower still."], "values": {"formation_energy_eV_per_atom": -3.493, "energy_above_hull_meV_per_atom": 0, "band_gap_eV": 5.54, "gap_is_direct": false, "least_direct_gap_eV": 5.57, "density_g_per_cm3": 5.62, "volume_Å3_per_atom": 13.23, "magnetic_order_without_4f_moments": "none", "dimensions_of_bonding": 3, "is_polar": false, "nearest_neighbours_Å": {"Si–O": 1.61, "Ho–O": 2.19, "Ba–O": 2.68}, "neighbours": {"Ba": "10 O (8 at 2.68 to 3.09 and 2 at 3.47 Å) and 1 Si at 3.49 Å [2 more O at 3.63 Å]", "Ho1 and Ho2": "6 O at 2.19 to 2.36 Å", "Si1, Si2 and Si3": "4 O at 1.61 to 1.68 Å [SiO₄ tetrahedron, angles 104 to 114°]", "O1": "2 Si at 1.63 Å (180° apart)", "O2 and O3": "1 Si at 1.62 Å, 2 Ho at 2.28 to 2.36 Å and 1 Ba at 2.92 to 2.94 Å", "O4": "2 Si at 1.64 and 1.68 Å (136° apart) and 1 Ba at 3.09 Å", "O5 and O7": "1 Si at 1.61 Å, 1 Ho at 2.19 to 2.20 Å and 1 Ba at 2.68 to 2.82 Å", "O6, O8 and O9": "1 Si at 1.62 to 1.64 Å and 2 Ho at 2.21 to 2.29 Å", "O10": "1 Si at 1.63 Å, 2 Ho at 2.27 and 2.32 Å and 1 Ba at 3.47 Å"}, "shortest_distances_of_other_pairs_Å": {"Si–Si": 3.09, "Ho–Si": 3.39, "Ho–Ho": 3.43, "Ba–Ho": 3.86}, "lowest_mixture_of_other_formulas": [{"formula": "Ho2Si2O7", "space_group": "C2/m", "share_of_atoms": 0.815, "formation_energy_eV_per_atom": -3.536, "structure_is_by_analogy": true}, {"formula": "BaSiO3", "space_group": "C2/c", "share_of_atoms": 0.185, "formation_energy_eV_per_atom": -3.243, "structure_is_from": "the Materials Project"}], "energy_above_that_mixture_meV_per_atom": -11}, "structure": {"cell": {"a": 5.508, "b": 19.752, "c": 6.855, "beta": 106.71}, "sites": [["Ba", "2e", 0.2413, 0.25, 0.3108], ["Ho", "4f", 0.302, 0.0386, 0.6183], ["Ho", "4f", 0.3539, 0.6587, 0.0205], ["Si", "2e", 0.064, 0.25, 0.7797], ["Si", "4f", 0.1969, 0.0611, 0.0953], ["Si", "4f", 0.2291, 0.6353, 0.4942], ["O", "2a", 0, 0, 0], ["O", "2e", 0.3573, 0.25, 0.9186], ["O", "2e", 0.8636, 0.25, 0.9123], ["O", "4f", 0.0188, 0.1835, 0.6292], ["O", "4f", 0.0415, 0.1287, 0.113], ["O", "4f", 0.1024, 0.563, 0.5198], ["O", "4f", 0.3637, 0.6732, 0.7053], ["O", "4f", 0.3707, 0.0734, 0.9402], ["O", "4f", 0.3752, 0.0347, 0.3142], ["O", "4f", 0.4206, 0.629, 0.3521]], "relaxed_in": "r²SCAN", "before_relaxation": {"source": "a calculated one from the Materials Project", "space_group": "P2_1/m", "cell": {"a": 5.57, "b": 19.944, "c": 6.923, "beta": 106.66}, "sites": [["Ba", "2e", 0.2436, 0.25, 0.3127], ["Ho", "4f", 0.3014, 0.0389, 0.617], ["Ho", "4f", 0.352, 0.6583, 0.0186], ["Si", "2e", 0.0646, 0.25, 0.7819], ["Si", "4f", 0.1974, 0.0608, 0.0952], ["Si", "4f", 0.2294, 0.6357, 0.4928], ["O", "2a", 0, 0, 0], ["O", "2e", 0.3587, 0.25, 0.9186], ["O", "2e", 0.8657, 0.25, 0.9161], ["O", "4f", 0.0186, 0.1836, 0.6307], ["O", "4f", 0.0414, 0.1282, 0.1149], ["O", "4f", 0.1025, 0.5631, 0.5182], ["O", "4f", 0.3615, 0.6735, 0.7048], ["O", "4f", 0.3703, 0.0734, 0.9399], ["O", "4f", 0.3747, 0.0336, 0.3137], ["O", "4f", 0.4224, 0.6299, 0.3523]]}}, "notes_on_the_results": {"notes": ["Through its 10 O, Ba shares edges with 4 Ho and 4 Si, and corners with 4 Ho and 4 Si. Through its 6 O, Ho1 shares edges with 3 Ho, and corners with 1 Ba and 6 Si. Through its 6 O, Ho2 shares edges with 2 Ba and 2 Ho, and corners with 1 Ba and 6 Si. Through its 4 O, Si1 shares edges with 2 Ba, and corners with 4 Ho and 2 Si (Si–O–Si 136°). Through its 4 O, Si2 shares corners with 1 Ba, 5 Ho and 1 Si (Si–O–Si 180°). Through its 4 O, Si3 shares an edge with 1 Ba, and corners with 1 Ba, 5 Ho and 1 Si (Si–O–Si 136°).", "The relaxed crystal is itself among the listed phases, one from the Materials Project, and the Materials Project or the COD lists a sample in its space group.", "No moments survive from a start with parallel spins.", "The band gap is indirect, from the zone-boundary point k = (0, 0, 0.5) to Γ. The least direct gap lies at Γ. Here k is in the reciprocal axes of the conventional cell."]}, "run_times": {"relaxation_and_ground_state": ["The learned potential PET-OMat, first guess at the structure, which DFT may not use (54 atoms): 19 s on 4 vCPUs (AMD EPYC).", "Our DFT code, r²SCAN single point, 2 runs (54 atoms): 16 s (12 k-points, spin-polarised) and 26 s (60 k-points) on 16 vCPUs (AMD EPYC).", "Our DFT code, r²SCAN relaxation (54 atoms, 12 k-points, 5 steps): 19 s on 16 vCPUs (AMD EPYC).", "Our DFT code, r²SCAN single point with band energies, 2 runs (54 atoms, 12 k-points): 25 s (bands at 27 k-points) and 33 s (bands at 52 k-points) on 16 vCPUs (AMD EPYC).", "Together these used 33 vCPU-minutes."]}}